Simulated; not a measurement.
{"series": "exchange with a surface group, as the face changes (reaction: GeH₄(g) + Cl* → H* + GeH₃Cl(g); crystal: Ge; cover of the other sites: Cl; at a surface Ge atom)", "what_changes": "the face", "about": "These values are gathered from the members' own records, and the series may have further members that aren't given here. A pair of members is compared in the methods that have both. The methods disagree on it if two put it in opposite orders, each by more than any stated margin, and it's otherwise too close to tell if one is within that margin. Signs are counted likewise. A percentage is null where the mean size is within the margin. Agreement between methods doesn't show that they're right.", "quantities": [{"quantity": "the barrier from the lowest earlier minimum on the surface to the saddle, in eV", "methods_and_checks": ["Plane-wave PAW DFT on slabs in the DFT code, with no zero-point terms. A learned potential proposed the structures, r²SCAN+rVV10 converged them, and any other method is a single point on those. This sort of step hasn't been checked against measurements. Where 17 of our saddles' energies from the gas were set against experiments, mostly for small molecules on silicon and metals, r²SCAN+rVV10 was off by 0.38 eV on average (70% of their mean size), and too low in 16. On the same structures the error was 0.30 eV (55%) in rev-vdW-DF2, 0.28 eV (51%) in RPBE. RPBE has no dispersion term, so can put a state that dispersion binds, as it does a large adsorbed molecule, far too high. The methods' agreement is therefore also counted without it. A value “on a cluster” is a hybrid's on the slab, corrected to the named method on a cluster that is cut from it, and so isn't independent of that hybrid's."], "members": [{"member": "(001)-2×1", "r²SCAN+rVV10": 1.24, "CCSD(T) on a cluster": 1.36, "HSE06-D3(BJ)": 1.22, "rev-vdW-DF2": 1.13, "RPBE": 1.67, "ωB97M-V": 1.27}, {"member": "(110)", "r²SCAN+rVV10": 1.91, "CCSD(T) on a cluster": 2.13, "HSE06-D3(BJ)": 1.9, "rev-vdW-DF2": 1.75, "RPBE": 2.33, "ωB97M-V": 2.07}, {"member": "(111)", "r²SCAN+rVV10": 1.79, "CCSD(T) on a cluster": 2.1, "HSE06-D3(BJ)": 1.79, "rev-vdW-DF2": 1.65, "RPBE": 2.22, "ωB97M-V on a cluster": 2.02}], "agreement": {"margin": 0.03, "all methods but CCSD(T) on a cluster and RPBE and ωB97M-V on a cluster": {"on_each_member's_sign": {"agree": 3, "disagree": 0}, "on_each_pair's_order": {"agree": 3, "disagree": 0}}, "all methods": {"on_each_member's_sign": {"agree": 3, "disagree": 0}, "on_each_pair's_order": {"agree": 2, "disagree": 0, "too_close_to_tell": 1}}, "HSE06-D3(BJ) against r²SCAN+rVV10": {"on_each_member's_sign": {"agree": 3, "disagree": 0}, "on_each_pair's_order": {"agree": 3, "disagree": 0}, "mean_difference": -0.01, "mean_absolute_difference_as_percent_of_the_mean_size": 0.6, "mean_absolute_difference_in_changes_between_members_as_percent_of_their_mean_size": 3.0}, "rev-vdW-DF2 against r²SCAN+rVV10": {"on_each_member's_sign": {"agree": 3, "disagree": 0}, "on_each_pair's_order": {"agree": 3, "disagree": 0}, "mean_difference": -0.137, "mean_absolute_difference_as_percent_of_the_mean_size": 8.3, "mean_absolute_difference_in_changes_between_members_as_percent_of_their_mean_size": 7.5}, "ωB97M-V against r²SCAN+rVV10": {"on_each_member's_sign": {"agree": 2, "disagree": 0}, "on_each_pair's_order": {"agree": 1, "disagree": 0}, "mean_difference": 0.095, "mean_absolute_difference_as_percent_of_the_mean_size": 6.0, "mean_absolute_difference_in_changes_between_members_as_percent_of_their_mean_size": 19.4}, "CCSD(T) on a cluster against r²SCAN+rVV10": {"on_each_member's_sign": {"agree": 3, "disagree": 0}, "on_each_pair's_order": {"agree": 2, "disagree": 0, "too_close_to_tell": 1}, "mean_difference": 0.217, "mean_absolute_difference_as_percent_of_the_mean_size": 13.2, "mean_absolute_difference_in_changes_between_members_as_percent_of_their_mean_size": 28.4}, "RPBE against r²SCAN+rVV10": {"on_each_member's_sign": {"agree": 3, "disagree": 0}, "on_each_pair's_order": {"agree": 3, "disagree": 0}, "mean_difference": 0.427, "mean_absolute_difference_as_percent_of_the_mean_size": 25.9, "mean_absolute_difference_in_changes_between_members_as_percent_of_their_mean_size": 1.5}}}, {"quantity": "the largest rise on the whole way from the reactants to the products, any desorption included, in eV", "methods_and_checks": ["Plane-wave PAW DFT on slabs in the DFT code, with no zero-point terms. A learned potential proposed the structures, r²SCAN+rVV10 converged them, and any other method is a single point on those. This sort of step hasn't been checked against measurements. Where 17 of our saddles' energies from the gas were set against experiments, mostly for small molecules on silicon and metals, r²SCAN+rVV10 was off by 0.38 eV on average (70% of their mean size), and too low in 16. On the same structures the error was 0.30 eV (55%) in rev-vdW-DF2, 0.28 eV (51%) in RPBE. RPBE has no dispersion term, so can put a state that dispersion binds, as it does a large adsorbed molecule, far too high. The methods' agreement is therefore also counted without it. A value “on a cluster” is a hybrid's on the slab, corrected to the named method on a cluster that is cut from it, and so isn't independent of that hybrid's."], "members": [{"member": "(001)-2×1", "r²SCAN+rVV10": 1.24, "CCSD(T) on a cluster": 1.36, "HSE06-D3(BJ)": 1.22, "rev-vdW-DF2": 1.13, "RPBE": 1.87, "ωB97M-V": 1.27}, {"member": "(110)", "r²SCAN+rVV10": 1.91, "CCSD(T) on a cluster": 2.13, "HSE06-D3(BJ)": 1.9, "rev-vdW-DF2": 1.75, "RPBE": 2.39, "ωB97M-V": 2.07}, {"member": "(111)", "r²SCAN+rVV10": 1.79, "CCSD(T) on a cluster": 2.1, "HSE06-D3(BJ)": 1.79, "rev-vdW-DF2": 1.65, "RPBE": 2.3, "ωB97M-V on a cluster": 2.02}], "agreement": {"margin": 0.03, "all methods but CCSD(T) on a cluster and RPBE and ωB97M-V on a cluster": {"on_each_member's_sign": {"agree": 3, "disagree": 0}, "on_each_pair's_order": {"agree": 3, "disagree": 0}}, "all methods": {"on_each_member's_sign": {"agree": 3, "disagree": 0}, "on_each_pair's_order": {"agree": 2, "disagree": 0, "too_close_to_tell": 1}}, "HSE06-D3(BJ) against r²SCAN+rVV10": {"on_each_member's_sign": {"agree": 3, "disagree": 0}, "on_each_pair's_order": {"agree": 3, "disagree": 0}, "mean_difference": -0.01, "mean_absolute_difference_as_percent_of_the_mean_size": 0.6, "mean_absolute_difference_in_changes_between_members_as_percent_of_their_mean_size": 3.0}, "rev-vdW-DF2 against r²SCAN+rVV10": {"on_each_member's_sign": {"agree": 3, "disagree": 0}, "on_each_pair's_order": {"agree": 3, "disagree": 0}, "mean_difference": -0.137, "mean_absolute_difference_as_percent_of_the_mean_size": 8.3, "mean_absolute_difference_in_changes_between_members_as_percent_of_their_mean_size": 7.5}, "ωB97M-V against r²SCAN+rVV10": {"on_each_member's_sign": {"agree": 2, "disagree": 0}, "on_each_pair's_order": {"agree": 1, "disagree": 0}, "mean_difference": 0.095, "mean_absolute_difference_as_percent_of_the_mean_size": 6.0, "mean_absolute_difference_in_changes_between_members_as_percent_of_their_mean_size": 19.4}, "CCSD(T) on a cluster against r²SCAN+rVV10": {"on_each_member's_sign": {"agree": 3, "disagree": 0}, "on_each_pair's_order": {"agree": 2, "disagree": 0, "too_close_to_tell": 1}, "mean_difference": 0.217, "mean_absolute_difference_as_percent_of_the_mean_size": 13.2, "mean_absolute_difference_in_changes_between_members_as_percent_of_their_mean_size": 28.4}, "RPBE against r²SCAN+rVV10": {"on_each_member's_sign": {"agree": 3, "disagree": 0}, "on_each_pair's_order": {"agree": 3, "disagree": 0}, "mean_difference": 0.54, "mean_absolute_difference_as_percent_of_the_mean_size": 32.8, "mean_absolute_difference_in_changes_between_members_as_percent_of_their_mean_size": 22.4}}}, {"quantity": "the saddle's energy from the gas, in eV", "methods_and_checks": ["Plane-wave PAW DFT on slabs in the DFT code, with no zero-point terms. A learned potential proposed the structures, r²SCAN+rVV10 converged them, and any other method is a single point on those. This sort of step hasn't been checked against measurements. Where 17 of our saddles' energies from the gas were set against experiments, mostly for small molecules on silicon and metals, r²SCAN+rVV10 was off by 0.38 eV on average (70% of their mean size), and too low in 16. On the same structures the error was 0.30 eV (55%) in rev-vdW-DF2, 0.28 eV (51%) in RPBE. RPBE has no dispersion term, so can put a state that dispersion binds, as it does a large adsorbed molecule, far too high. The methods' agreement is therefore also counted without it. A value “on a cluster” is a hybrid's on the slab, corrected to the named method on a cluster that is cut from it, and so isn't independent of that hybrid's."], "members": [{"member": "(001)-2×1", "r²SCAN+rVV10": 1.12, "CCSD(T) on a cluster": 1.21, "HSE06-D3(BJ)": 1.03, "rev-vdW-DF2": 1.02, "RPBE": 1.87, "ωB97M-V": 1.11}, {"member": "(110)", "r²SCAN+rVV10": 1.7, "CCSD(T) on a cluster": 1.91, "HSE06-D3(BJ)": 1.71, "rev-vdW-DF2": 1.47, "RPBE": 2.39, "ωB97M-V": 1.85}, {"member": "(111)", "r²SCAN+rVV10": 1.65, "CCSD(T) on a cluster": 1.92, "HSE06-D3(BJ)": 1.6, "rev-vdW-DF2": 1.52, "RPBE": 2.3, "ωB97M-V on a cluster": 1.85}], "agreement": {"margin": 0.03, "all methods but CCSD(T) on a cluster and RPBE and ωB97M-V on a cluster": {"on_each_member's_sign": {"agree": 3, "disagree": 0}, "on_each_pair's_order": {"agree": 2, "disagree": 1}}, "all methods": {"on_each_member's_sign": {"agree": 3, "disagree": 0}, "on_each_pair's_order": {"agree": 2, "disagree": 1}}, "HSE06-D3(BJ) against r²SCAN+rVV10": {"on_each_member's_sign": {"agree": 3, "disagree": 0}, "on_each_pair's_order": {"agree": 3, "disagree": 0}, "mean_difference": -0.0433, "mean_absolute_difference_as_percent_of_the_mean_size": 3.4, "mean_absolute_difference_in_changes_between_members_as_percent_of_their_mean_size": 17.2}, "rev-vdW-DF2 against r²SCAN+rVV10": {"on_each_member's_sign": {"agree": 3, "disagree": 0}, "on_each_pair's_order": {"agree": 2, "disagree": 1}, "mean_difference": -0.153, "mean_absolute_difference_as_percent_of_the_mean_size": 10.3, "mean_absolute_difference_in_changes_between_members_as_percent_of_their_mean_size": 22.4}, "ωB97M-V against r²SCAN+rVV10": {"on_each_member's_sign": {"agree": 2, "disagree": 0}, "on_each_pair's_order": {"agree": 1, "disagree": 0}, "mean_difference": 0.07, "mean_absolute_difference_as_percent_of_the_mean_size": 5.7, "mean_absolute_difference_in_changes_between_members_as_percent_of_their_mean_size": 27.6}, "CCSD(T) on a cluster against r²SCAN+rVV10": {"on_each_member's_sign": {"agree": 3, "disagree": 0}, "on_each_pair's_order": {"agree": 2, "disagree": 0, "too_close_to_tell": 1}, "mean_difference": 0.19, "mean_absolute_difference_as_percent_of_the_mean_size": 12.8, "mean_absolute_difference_in_changes_between_members_as_percent_of_their_mean_size": 31.0}, "RPBE against r²SCAN+rVV10": {"on_each_member's_sign": {"agree": 3, "disagree": 0}, "on_each_pair's_order": {"agree": 3, "disagree": 0}, "mean_difference": 0.697, "mean_absolute_difference_as_percent_of_the_mean_size": 46.8, "mean_absolute_difference_in_changes_between_members_as_percent_of_their_mean_size": 17.2}}}, {"quantity": "the adsorption energy, in eV", "methods_and_checks": ["Plane-wave PAW DFT on slabs in the DFT code, with no zero-point terms. A learned potential proposed the structures, r²SCAN+rVV10 converged them, and any other method is a single point on those. This sort of step hasn't been checked against measurements. Where 17 of our saddles' energies from the gas were set against experiments, mostly for small molecules on silicon and metals, r²SCAN+rVV10 was off by 0.38 eV on average (70% of their mean size), and too low in 16. On the same structures the error was 0.30 eV (55%) in rev-vdW-DF2, 0.28 eV (51%) in RPBE. RPBE has no dispersion term, so can put a state that dispersion binds, as it does a large adsorbed molecule, far too high. The methods' agreement is therefore also counted without it. A value “on a cluster” is a hybrid's on the slab, corrected to the named method on a cluster that is cut from it, and so isn't independent of that hybrid's."], "members": [{"member": "(001)-2×1", "r²SCAN+rVV10": -0.12, "CCSD(T) on a cluster": -0.15, "HSE06-D3(BJ)": -0.18, "rev-vdW-DF2": -0.11, "RPBE": 0.2, "ωB97M-V": -0.16}, {"member": "(110)", "r²SCAN+rVV10": -0.21, "CCSD(T) on a cluster": -0.22, "HSE06-D3(BJ)": -0.18, "rev-vdW-DF2": -0.28, "RPBE": 0.06, "ωB97M-V": -0.22}, {"member": "(111)", "r²SCAN+rVV10": -0.14, "CCSD(T) on a cluster": -0.18, "HSE06-D3(BJ)": -0.19, "rev-vdW-DF2": -0.13, "RPBE": 0.07, "ωB97M-V on a cluster": -0.18}], "agreement": {"margin": 0.03, "all methods but CCSD(T) on a cluster and RPBE and ωB97M-V on a cluster": {"on_each_member's_sign": {"agree": 3, "disagree": 0}, "on_each_pair's_order": {"agree": 0, "disagree": 0, "too_close_to_tell": 3}}, "all methods": {"on_each_member's_sign": {"agree": 0, "disagree": 3}, "on_each_pair's_order": {"agree": 0, "disagree": 0, "too_close_to_tell": 3}}, "HSE06-D3(BJ) against r²SCAN+rVV10": {"on_each_member's_sign": {"agree": 3, "disagree": 0}, "on_each_pair's_order": {"agree": 0, "disagree": 0, "too_close_to_tell": 3}, "mean_difference": -0.0267, "mean_absolute_difference_as_percent_of_the_mean_size": 29.8, "mean_absolute_difference_in_changes_between_members_as_percent_of_their_mean_size": 100.0}, "rev-vdW-DF2 against r²SCAN+rVV10": {"on_each_member's_sign": {"agree": 3, "disagree": 0}, "on_each_pair's_order": {"agree": 2, "disagree": 0, "too_close_to_tell": 1}, "mean_difference": -0.0167, "mean_absolute_difference_as_percent_of_the_mean_size": 19.1, "mean_absolute_difference_in_changes_between_members_as_percent_of_their_mean_size": 88.9}, "ωB97M-V against r²SCAN+rVV10": {"on_each_member's_sign": {"agree": 2, "disagree": 0}, "on_each_pair's_order": {"agree": 1, "disagree": 0}, "mean_difference": -0.025, "mean_absolute_difference_as_percent_of_the_mean_size": 15.2, "mean_absolute_difference_in_changes_between_members_as_percent_of_their_mean_size": 33.3}, "CCSD(T) on a cluster against r²SCAN+rVV10": {"on_each_member's_sign": {"agree": 3, "disagree": 0}, "on_each_pair's_order": {"agree": 2, "disagree": 0, "too_close_to_tell": 1}, "mean_difference": -0.0267, "mean_absolute_difference_as_percent_of_the_mean_size": 17.0, "mean_absolute_difference_in_changes_between_members_as_percent_of_their_mean_size": 33.3}, "RPBE against r²SCAN+rVV10": {"on_each_member's_sign": {"agree": 0, "disagree": 3}, "on_each_pair's_order": {"agree": 1, "disagree": 0, "too_close_to_tell": 2}, "mean_difference": 0.267, "mean_absolute_difference_as_percent_of_the_mean_size": 170.2, "mean_absolute_difference_in_changes_between_members_as_percent_of_their_mean_size": 122.2}}}, {"quantity": "the reaction energy, in eV", "methods_and_checks": ["Plane-wave PAW DFT on slabs in the DFT code, with no zero-point terms. A learned potential proposed the structures, r²SCAN+rVV10 converged them, and any other method is a single point on those. This sort of step hasn't been checked against measurements. Where 17 of our saddles' energies from the gas were set against experiments, mostly for small molecules on silicon and metals, r²SCAN+rVV10 was off by 0.38 eV on average (70% of their mean size), and too low in 16. On the same structures the error was 0.30 eV (55%) in rev-vdW-DF2, 0.28 eV (51%) in RPBE. RPBE has no dispersion term, so can put a state that dispersion binds, as it does a large adsorbed molecule, far too high. The methods' agreement is therefore also counted without it. A value “on a cluster” is a hybrid's on the slab, corrected to the named method on a cluster that is cut from it, and so isn't independent of that hybrid's."], "members": [{"member": "(001)-2×1", "r²SCAN+rVV10": 0.02, "CCSD(T) on a cluster": -0.03, "HSE06-D3(BJ)": 0.05, "rev-vdW-DF2": 0.06, "RPBE": -0.11, "ωB97M-V": -0.03}, {"member": "(110)", "r²SCAN+rVV10": -0.35, "CCSD(T) on a cluster": -0.37, "HSE06-D3(BJ)": -0.33, "rev-vdW-DF2": -0.4, "RPBE": -0.73, "ωB97M-V": -0.37}, {"member": "(111)", "r²SCAN+rVV10": 0.01, "CCSD(T) on a cluster": 0.01, "HSE06-D3(BJ)": 0.03, "rev-vdW-DF2": 0.04, "RPBE": -0.19, "ωB97M-V on a cluster": 0.01}], "agreement": {"margin": 0.03, "all methods but CCSD(T) on a cluster and RPBE and ωB97M-V on a cluster": {"on_each_member's_sign": {"agree": 1, "disagree": 0, "too_close_to_tell": 2}, "on_each_pair's_order": {"agree": 2, "disagree": 0, "too_close_to_tell": 1}}, "all methods": {"on_each_member's_sign": {"agree": 1, "disagree": 2}, "on_each_pair's_order": {"agree": 2, "disagree": 1}}, "HSE06-D3(BJ) against r²SCAN+rVV10": {"on_each_member's_sign": {"agree": 1, "disagree": 0, "too_close_to_tell": 2}, "on_each_pair's_order": {"agree": 2, "disagree": 0, "too_close_to_tell": 1}, "mean_difference": 0.0233, "mean_absolute_difference_as_percent_of_the_mean_size": 18.4, "mean_absolute_difference_in_changes_between_members_as_percent_of_their_mean_size": 2.7}, "rev-vdW-DF2 against r²SCAN+rVV10": {"on_each_member's_sign": {"agree": 1, "disagree": 0, "too_close_to_tell": 2}, "on_each_pair's_order": {"agree": 2, "disagree": 0, "too_close_to_tell": 1}, "mean_difference": 0.00667, "mean_absolute_difference_as_percent_of_the_mean_size": 31.6, "mean_absolute_difference_in_changes_between_members_as_percent_of_their_mean_size": 24.3}, "ωB97M-V against r²SCAN+rVV10": {"on_each_member's_sign": {"agree": 1, "disagree": 0, "too_close_to_tell": 1}, "on_each_pair's_order": {"agree": 1, "disagree": 0}, "mean_difference": -0.035, "mean_absolute_difference_as_percent_of_the_mean_size": 18.9, "mean_absolute_difference_in_changes_between_members_as_percent_of_their_mean_size": 8.1}, "CCSD(T) on a cluster against r²SCAN+rVV10": {"on_each_member's_sign": {"agree": 1, "disagree": 0, "too_close_to_tell": 2}, "on_each_pair's_order": {"agree": 2, "disagree": 0, "too_close_to_tell": 1}, "mean_difference": -0.0233, "mean_absolute_difference_as_percent_of_the_mean_size": 18.4, "mean_absolute_difference_in_changes_between_members_as_percent_of_their_mean_size": 13.5}, "RPBE against r²SCAN+rVV10": {"on_each_member's_sign": {"agree": 1, "disagree": 0, "too_close_to_tell": 2}, "on_each_pair's_order": {"agree": 2, "disagree": 0, "too_close_to_tell": 1}, "mean_difference": -0.237, "mean_absolute_difference_as_percent_of_the_mean_size": 186.8, "mean_absolute_difference_in_changes_between_members_as_percent_of_their_mean_size": 67.6}}}]}